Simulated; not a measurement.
{"formula": "SmPSe4", "space_group": "P-1", "property": "effective masses", "method": {"name": "r²SCAN+rVV10 without spin–orbit coupling or phonons, as the bare bands' conductivity masses, averaged over each edge's carriers at 300 K", "program": "Our DFT code and BoltzTraP2 26.3.1", "known_error": "We have no test with 4f electrons in the core, and in our tests against HSE06 with spin–orbit coupling, r²SCAN's mean masses were 8% off for the electrons of 12 semiconductors and 13% off for the holes of nine, which were mostly too light."}, "notes": ["A carrier's mass is the harmonic mean over directions.", "The distance to the next band is the least at one k-point, among the states within 0.1 eV of the edge.", "Real 4f levels, which are left out, can lie within the gap, and then take the place of a band edge.", "Coordinates of k are in the reciprocal axes of the conventional cell.", "The remaining notes are on the crystal's structure and ground state.", "Sm is calculated as trivalent, with its 4f electrons held in the core, so their moment and levels are left out. Its PAW file is pslibrary's, regenerated with an added f projector that was set by agreement with VASP.", "Sm's empty 4f level may really lie below the conduction band, and narrow the gap.", "The gap in r²SCAN+rVV10 is typically 20 to 30% too narrow, by our tests."], "structure": {"cell": {"a": 6.718, "b": 6.855, "c": 7.23, "alpha": 86.58, "beta": 87.4, "gamma": 84.75}, "sites": [["Sm", "2i", 0.2079, 0.2156, 0.0642], ["P", "2i", 0.302, 0.7592, 0.7919], ["Se", "2i", 0.091, 0.0219, 0.7331], ["Se", "2i", 0.1108, 0.5177, 0.7521], ["Se", "2i", 0.3746, 0.7643, 0.0901], ["Se", "2i", 0.4336, 0.2566, 0.3897]], "relaxed_in": "r²SCAN+rVV10", "starting_structure": "a calculated one from the Open Quantum Materials Database"}, "values": {"electron_mass_mₑ": 0.83, "electron_masses_by_direction_mₑ": {"at 11° from [110]": 0.56, "at 17° from [1−10]": 0.7, "at 18° from c": 2.4}, "electron_mass_within_layers_mₑ": 0.65, "electron_density_of_states_mass_mₑ": 1.4, "effective_density_of_conduction_states_at_300_K_per_cm3": 4.1e+19, "conduction_bottom_at": "near k = (0.07, 0.01, 0.28)", "distance_to_the_next_conduction_band_eV": 0.43, "hole_mass_mₑ": 1.7, "hole_masses_by_direction_mₑ": {"at 10° from the normal to the ac plane": 0.97, "at 22° from c": 1.7, "at 20° from the normal to the bc plane": 7.8}, "hole_mass_within_layers_mₑ": 1.7, "hole_density_of_states_mass_mₑ": 3.2, "effective_density_of_valence_states_at_300_K_per_cm3": 1.5e+20, "valence_top_at": "zone-boundary point k = (0, 0, 0.5)", "distance_to_the_next_valence_band_eV": 0.09}, "ground_state": {"method": "r²SCAN+rVV10", "program": "our DFT code", "energy_above_hull_meV_per_atom": 0, "magnetic_order_without_4f_moments": "none"}, "run_times": {"this_property": ["Our DFT code, r²SCAN+rVV10 single point with band energies, 5 runs (12 atoms, 36 k-points): from 10 s (bands at 273 k-points) to 35 s (bands at 320 k-points) on 16 vCPUs, summing to 2.0 min.", "Our DFT code, r²SCAN+rVV10 single point with band energies (12 atoms, 36 k-points, bands at 1 k-point): 22 s on 4 vCPUs (Intel Xeon).", "BoltzTraP2, band interpolation and Boltzmann transport (12 atoms, 5 bands, 604 irreducible k-points): 7 s on 4 vCPUs (Intel Xeon).", "Together these used 34 vCPU-minutes."]}}